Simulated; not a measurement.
{"material": "amorphous Sn₇₂Ge₁₉In₉ oxide", "family": "amorphous oxide semiconductors", "design": {"base": "Sn", "second": "Ge", "second_percent": 19, "third": "In", "third_percent": 9, "fourth": null, "fourth_percent": 0}, "nominal_atomic_percent": {"Ge": 6.43, "In": 3.05, "O": 66.16, "Sn": 24.37}, "method": "One cell of this glass, which learned potentials quenched from the melt and DFT then relaxed. One cell's values scatter about the glass's. Springs kept the hot anions from pairing. So fast a quench leaves more disorder than a real glass has, and the composition may really crystallise or unmix. VASP then calculated the cells in r²SCAN+rVV10 at one k-point, without spin. A cell counts as relaxed if no force is over 0.15 eV/Å. A learned potential proposes how the ions follow a strain or a field, and directions in which it slides are pinned. That can leave one cell's modulus a fifth too high. The moduli are Voigt's averages, an upper bound. Neighbours are counted within 1.32 times the cation's usual distance to its three nearest anions, and their means are over the cations. The mean bond length averages each kind of bond's median. The formation energy is from the elements' crystals and molecules, whose runs had their own cutoff and k-meshes, with no correction. The electrons' responses are plain r²SCAN's. ε∞ is from our DFT code, by perturbation theory on a 3×3×3 mesh, with the cells as VASP had relaxed them. The ions' part of κ is VASP's, with Born charges from a finite field at one k-point. The spectrum is VASP's, of independent electrons on a 3×3×3 mesh, with the empty bands raised by HSE06's shift. Tauc's line is fitted where α is 30,000 to 200,000 per cm, and no gap is given where it ends well below the cells' lowest transitions. The index is at 633 nm, from our DFT code's ε∞, with that spectrum's dispersion.", "check_against_measurements": {"summary": "Against measurements on dense films and bulk glasses of oxides and oxynitrides, this method's mean error, and its root-mean-square error in a change, were: density 1% low and 5% (45 cases); Young's modulus 18% low and 21% (29 cases); index 1% high and 3% (34 cases); dielectric constant κ 3% low and 37% (76 cases); Tauc gap 13% low and 23% (31 cases, and 1 with no value). Over amorphous materials of all sorts, they were 1% high and 2% for 50 bond lengths, and 1% high and 13% for 53 coordination numbers. No formation energy or thermal conductivity was compared. Those cases had ε∞ from VASP's finite field at one k-point, so the index and κ with our DFT code's ε∞ haven't been compared with measurements.", "properties": {"density": {"bar": "met", "least_change_taken_as_resolved": "12%"}, "Young's modulus": {"bar": "missed, with an error in a change of 21% (23% among films), against a bar of 11% and 64% for predicting no change", "least_change_taken_as_resolved": "26%"}, "refractive index": {"bar": "missed, with an error in a change of 4.1% among films, against a bar of 3.5% and 19% for predicting no change", "least_change_taken_as_resolved": "7%"}, "dielectric constant κ": {"bar": "missed, with an error in a change of 37% (45% among films), against a bar of 15% and 90% for predicting no change", "least_change_taken_as_resolved": "57%"}, "mean bond length": {"bar": "missed, with an error in a change of 2.7% among films, against a bar of 2% and 22% for predicting no change", "least_change_taken_as_resolved": "4%"}, "mean coordination number": {"bar": "missed, with an error in a change of 13% (15% among films), against a bar of 10% and 69% for predicting no change", "least_change_taken_as_resolved": "17%"}}}, "atoms_in_the_cell": {"Ge": 7, "In": 2, "O": 67, "Sn": 25}, "density_g_per_cm3": 6.068, "youngs_modulus_gpa": 108.01, "mean_coordination": 5.559, "mean_bond_length_angstrom": 2.031, "formation_energy_ev_per_atom": -1.71, "static_dielectric_constant": 13.264, "refractive_index": 2.067, "bulk_modulus_gpa": 93.83, "shear_modulus_gpa": 41.284, "electronic_dielectric_constant": 4.072, "hse06_gap_between_levels_at_gamma_ev": 2.325, "failures": [], "structure_from_the_learned_potential": {"cubic_cell_side_angstrom": 10.957, "positions_angstrom": {"Ge": [[2.552, 2.435, 7.922], [4.331, 9.684, 4.826], [3.577, 1.769, 4.789], [0.689, 8.848, 6.288], [9.127, 3.069, 3.048], [6.012, 2.725, 0.056], [1.208, 7.333, 9.26]], "In": [[9.895, 6.281, 4.353], [7.63, 0.297, 2.161]], "O": [[9.32, 6.538, 0.39], [1.848, 3.214, 9.422], [5.895, 1.011, 6.979], [6.638, 2.369, 1.648], [1.204, 6.595, 0.148], [4.641, 6.927, 10.752], [4.498, 9.193, 6.572], [3.63, 0.239, 5.611], [8.201, 7.221, 8.215], [7.956, 9.245, 2.719], [10.25, 4.319, 10.547], [0.717, 1.867, 7.607], [2.833, 4.732, 4.18], [5.87, 10.727, 9.744], [4.495, 1.639, 3.182], [0.769, 10.595, 5.721], [0.265, 4.804, 5.33], [2.669, 2.9, 6.173], [4.266, 8.972, 8.991], [1.772, 8.577, 4.757], [7.299, 8.507, 10.658], [6.078, 10.009, 4.574], [10.504, 9.542, 7.656], [7.265, 1.325, 3.968], [8.684, 5.409, 5.936], [10.103, 4.07, 8.024], [8.838, 1.877, 6.439], [4.362, 1.962, 0.209], [3.661, 9.516, 0.671], [0.893, 9.574, 1.865], [6.071, 7.374, 2.004], [3.315, 10.154, 3.318], [8.924, 10.677, 0.407], [7.554, 4.778, 8.596], [2.255, 1.035, 1.462], [8.932, 10.313, 5.64], [2.688, 6.381, 8.859], [7.831, 3.804, 3.942], [5.806, 4.471, 10.787], [5.212, 6.363, 8.074], [3.955, 3.867, 8.034], [4.542, 7.95, 4.276], [0.479, 1.722, 10.907], [5.827, 5.263, 5.656], [10.732, 6.709, 8.599], [7.22, 2.088, 9.953], [10.296, 2.665, 4.36], [8.236, 6.833, 3.256], [9.601, 1.03, 8.906], [1.775, 8.265, 7.532], [3.306, 4.626, 0.303], [3.111, 6.384, 6.045], [10.262, 7.86, 5.745], [9.173, 1.897, 1.779], [0.676, 6.48, 3.059], [1.949, 1.763, 4.039], [7.743, 10.19, 7.892], [7.222, 7.77, 5.869], [5.174, 4.68, 2.903], [10.605, 0.33, 3.16], [3.272, 0.962, 8.478], [4.931, 2.889, 5.191], [1.241, 3.789, 1.859], [3.146, 7.025, 2.152], [5.863, 10.462, 1.391], [9.862, 4.638, 2.662], [1.437, 8.858, 10.067]], "Sn": [[8.036, 7.717, 1.371], [10.688, 0.406, 1.2], [2.084, 8.305, 0.913], [1.138, 3.64, 3.916], [8.734, 8.671, 6.968], [7.871, 0.209, 9.639], [6.059, 3.024, 3.479], [7.021, 5.966, 7.051], [2.388, 2.772, 0.442], [9.637, 3.709, 6.126], [4.096, 0.332, 1.661], [0.019, 5.407, 1.214], [5.379, 8.944, 10.741], [10.257, 0.491, 6.977], [3.716, 7.629, 7.553], [2.55, 6.794, 4.071], [7.289, 0.46, 5.754], [4.285, 5.23, 9.534], [4.036, 4.553, 6.024], [6.66, 8.048, 3.939], [9.196, 5.658, 9.292], [4.771, 10.719, 8.012], [1.358, 10.542, 3.739], [4.733, 5.846, 1.472], [10.72, 2.702, 9.32]]}}, "structure_relaxed_by_dft": {"cubic_cell_side_angstrom": 10.935, "positions_angstrom": {"Ge": [[2.54, 2.438, 7.905], [4.323, 9.662, 4.811], [3.567, 1.769, 4.783], [0.684, 8.836, 6.286], [9.103, 3.052, 3.043], [6.013, 2.723, 0.043], [1.201, 7.335, 9.23]], "In": [[9.878, 6.282, 4.342], [7.629, 0.297, 2.154]], "O": [[9.303, 6.528, 0.392], [1.835, 3.217, 9.41], [5.887, 1.018, 6.982], [6.628, 2.364, 1.643], [1.201, 6.581, 0.138], [4.624, 6.925, 10.725], [4.495, 9.17, 6.558], [3.627, 0.239, 5.609], [8.176, 7.203, 8.213], [7.968, 9.233, 2.723], [10.214, 4.298, 10.537], [0.714, 1.872, 7.587], [2.829, 4.72, 4.157], [5.847, 10.721, 9.74], [4.479, 1.641, 3.171], [0.762, 10.584, 5.717], [0.269, 4.794, 5.317], [2.653, 2.902, 6.149], [4.257, 8.95, 8.98], [1.763, 8.564, 4.75], [7.294, 8.506, 10.629], [6.072, 9.991, 4.556], [10.478, 9.523, 7.66], [7.264, 1.334, 3.958], [8.661, 5.396, 5.925], [10.092, 4.068, 8.009], [8.806, 1.879, 6.435], [4.354, 1.962, 0.203], [3.647, 9.502, 0.664], [0.884, 9.539, 1.867], [6.06, 7.369, 1.977], [3.309, 10.134, 3.308], [8.935, 10.617, 0.397], [7.533, 4.747, 8.575], [2.242, 1.03, 1.462], [8.908, 10.294, 5.645], [2.682, 6.368, 8.845], [7.81, 3.811, 3.927], [5.805, 4.476, 10.759], [5.207, 6.344, 8.055], [3.937, 3.858, 8.018], [4.538, 7.92, 4.268], [0.483, 1.699, 10.871], [5.808, 5.272, 5.629], [10.701, 6.697, 8.575], [7.236, 2.079, 9.934], [10.272, 2.638, 4.361], [8.212, 6.803, 3.241], [9.572, 1.022, 8.886], [1.775, 8.255, 7.527], [3.305, 4.615, 0.308], [3.094, 6.37, 6.036], [10.237, 7.844, 5.74], [9.172, 1.89, 1.756], [0.681, 6.485, 3.045], [1.937, 1.751, 4.025], [7.694, 10.139, 7.894], [7.216, 7.756, 5.854], [5.166, 4.68, 2.898], [10.571, 0.318, 3.159], [3.263, 0.964, 8.464], [4.933, 2.882, 5.19], [1.248, 3.783, 1.845], [3.147, 7.017, 2.143], [5.86, 10.434, 1.404], [9.867, 4.619, 2.671], [1.403, 8.864, 10.055]], "Sn": [[8.032, 7.719, 1.366], [10.69, 0.385, 1.197], [2.081, 8.284, 0.903], [1.128, 3.628, 3.899], [8.714, 8.65, 6.969], [7.855, 0.189, 9.629], [6.046, 3.02, 3.471], [7.004, 5.952, 7.036], [2.388, 2.765, 0.437], [9.624, 3.703, 6.116], [4.091, 0.328, 1.654], [0.018, 5.398, 1.206], [5.369, 8.927, 10.727], [10.238, 0.493, 6.969], [3.713, 7.615, 7.539], [2.551, 6.785, 4.058], [7.272, 0.472, 5.741], [4.273, 5.223, 9.514], [4.025, 4.546, 6.006], [6.65, 8.029, 3.927], [9.175, 5.639, 9.266], [4.757, 10.699, 8.003], [1.352, 10.52, 3.74], [4.721, 5.836, 1.461], [10.689, 2.692, 9.307]]}}, "run_times": ["r²SCAN response to a field in our DFT code, 4 runs (100 to 101 atoms): 27 to 46 s each on one H100."]}